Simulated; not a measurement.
{"formula": "Ca6SnO8", "space_group": "Fm-3m", "property": "Seebeck coefficient against doping and temperature", "of": {"carriers": "electrons"}, "method": {"name": "Boltzmann equation at a constant relaxation time, on HSE06's bands with spin–orbit coupling, as our own script fitted them to its levels and r²SCAN's", "program": "The DFT code and BoltzTraP2 26.3.1"}, "notes": ["BoltzTraP2 interpolated the bands from 71 k-points that symmetry leaves distinct, and misses further points near the edges by about 3 meV.", "Each mass is that of one parabolic band with as many electrons and the same conductivity or Seebeck coefficient.", "While one sign of carrier conducts, the coefficient depends on how the relaxation time changes with energy, and not on its length. The second set of values has scattering in proportion to the density of states, which in doped crystals missed measurements by more, nearly always falling short, and sometimes had the wrong sign.", "The highest power factor is sought among the dopings of 10¹⁷ to 10²¹ per cm³ that give the coefficient the carriers' own sign, and leave the Fermi level within 0.5 eV of the gap.", "Doping only moves the Fermi level in the static crystal's bands, which is crude at 10²¹ per cm³. Phonon drag and polarons are left out, and whether the crystal can be so doped or so heated isn't calculated.", "The remaining notes are on the crystal's structure and ground state.", "The gap in r²SCAN is typically 20 to 30% too narrow, by our tests."], "caution": "Some of these results are doubtful; see the notes after them.", "values": {"net_doping_per_cm3": [1e+18, 1e+19, 1e+20, 1e+21], "seebeck_coefficient_microvolt_per_K": {"300 K": [-379, -190, -57, null], "600 K": [-469, -274, -107, null], "900 K": [-522, -326, -146, null]}, "seebeck_coefficient_with_scattering_by_density_of_states_microvolt_per_K": {"300 K": [-329, -149, -36, null], "600 K": [-420, -228, -73, null], "900 K": [-472, -277, -105, null]}, "conductivity_over_relaxation_time_1e18_per_ohm_m_s": {"300 K": [0.068, 0.67, 6.4, null], "600 K": [0.066, 0.65, 6.3, null], "900 K": [0.064, 0.64, 6.2, null]}, "fermi_level_above_the_conduction_band_bottom_eV": {"300 K": [-0.05, 0.02, 0.18, null], "600 K": [-0.15, -0.02, 0.17, null], "900 K": [-0.28, -0.09, 0.15, null]}, "conductivity_mass_in_electron_masses": {"300 K": [0.42, 0.42, 0.44, null], "600 K": [0.43, 0.43, 0.45, null], "900 K": [0.44, 0.44, 0.46, null]}, "seebeck_mass_in_electron_masses": {"300 K": [0.41, 0.41, 0.42, null], "600 K": [0.41, 0.41, 0.42, null], "900 K": [0.42, 0.42, 0.42, null]}, "highest_power_factor_over_relaxation_time_1e10_W_per_m_K2_s": {"300 K": 2.7, "600 K": 7.4, "900 K": 13}, "doping_at_that_power_factor_per_cm3": {"300 K": 2e+19, "600 K": 7e+19, "900 K": 1e+20}, "seebeck_coefficient_at_that_power_factor_microvolt_per_K": {"300 K": -129, "600 K": -133, "900 K": -136}, "gap_of_these_bands_eV": 4.9}, "structure": {"cell": {"a": 9.521}, "sites": [["Ca", "24d", 0, 0.25, 0.25], ["Sn", "4a", 0, 0, 0], ["O", "8c", 0.25, 0.25, 0.25], ["O", "24e", 0.2208, 0, 0]], "relaxed_in": "r²SCAN", "starting_structure": "a calculated one, made by putting other elements into a structure from the Materials Project or the Crystallography Open Database and relaxing it with the learned potential PET-OMat"}, "ground_state": {"method": "r²SCAN", "program": "dft", "energy_above_hull_meV_per_atom": 14, "magnetic_order": "none"}, "notes_on_the_results": {"notes": ["The bands are r²SCAN's, corrected by a fit to HSE06's own levels at 47 k-points. Near the edges the fit misses a point that is left out of it by about 18 meV, on average.", "The bands have a gap of 4.90 eV, against a gap of 3.88 eV in r²SCAN with spin–orbit coupling.", "Within 0.3 eV of their bottom, the conduction bands have minima at Γ (one valley). Near the valence band's top the fit misses one of HSE06's own levels by 56 meV.", "A null Seebeck coefficient at one doping is where the Fermi level would lie over 0.5 eV beyond the gap, which wasn't calculated."], "on_the_method": {"known_error": "In our only tests with gaps over 1 eV in r²SCAN, on three oxides and TiCoSb, whose gaps reach 2.2 eV, it fell short of all 14 measured coefficients, typically by a third."}}, "run_times": {"this_property": ["r²SCAN+SOC single point with band energies, 5 runs (15 atoms, 4×4×4 k-mesh): from 9 s (bands at 7 k-points) to 23 s (bands at 59 k-points) on 16 vCPUs (AMD EPYC), summing to 66 s.", "r²SCAN+SOC single point with band energies (15 atoms, 4×4×4 k-mesh, bands at 3 k-points): 18 s on 4 vCPUs (AMD EPYC).", "Gaussian-process model of a hybrid's correction to the bands, 4 runs: 1 to 2 s each on 4 vCPUs (AMD EPYC), summing to 7 s.", "HSE06+SOC single point with band energies, 3 runs (15 atoms, 16 k-points, light settings): from 91 s (bands at 13 k-points) to 2.3 min (bands at 18 k-points) on 16 vCPUs (AMD EPYC), summing to 5.5 min.", "BoltzTraP2, band interpolation and Boltzmann transport (15 atoms, 17 bands, 71 irreducible k-points): 8 s on 4 vCPUs (AMD EPYC).", "BoltzTraP2, band interpolation and search for valleys (15 atoms, 17 bands, 71 irreducible k-points): 3 s on 4 vCPUs (AMD EPYC).", "Together these used 1.8 vCPU-hours."]}}